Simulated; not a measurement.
{"material": "amorphous Sc₀.₉Sr₀.₁O₁.₄₅ on GaN", "family": "amorphous insulators on GaN and silicon carbide", "design": {"channel": "GaN", "host": "Sc", "guest": "Sr", "share": 0.1, "nitrogen": 0}, "what": "one periodic stack of amorphous Sc₀.₉Sr₀.₁O₁.₄₅ and GaN(0001), with two interfaces", "formula": "Ga120Sc42Sr5H18N120O77", "method": "Quenched from the melt with the learned potential PET-MAD, and partly relaxed in r²SCAN with the channel's inner planes held. The barriers use this stack's line-up, HSE06 edges for the channel, and dielectric-dependent PBE0 edges for the vibrating glass. The channel is two mirrored halves, whose backs are capped with hydrogen and face each other across a gap.", "check_against_measurements": {"summary": "Barriers for holes were compared with 18 photoemission values from three groups, mostly of simple oxides on GaN. A change of insulator within one group's values was 0.63 eV off, against 1.03 eV for predicting no change, but among the metal oxides alone it was hardly better than predicting no change. Barriers for electrons failed the same check (1.6 eV off, no better than no change), and oxynitrides, the interface's own dipole and the other properties are unchecked.", "properties": {"barrier for holes": {"bar": "missed, with an error in a change of 0.63 eV, where 0.5 was allowed and predicting no change gives 1.03", "least_change_taken_as_resolved": "0.65 eV"}}, "failed": {"barrier for electrons": "an error in a change of 1.63 eV, against a bar of 0.50 and 1.60 for predicting no change"}}, "known_limit": "Against 12 measured cases on GaN and SiC, ten of this method's conduction edges were within about 0.8 eV, as often high as low. MgO's was about 3 eV too low, and that of an oxide of Al and Ti 1.5 eV too high. So a change in the barrier for electrons between insulators was no better than predicting none.", "caveats": ["By our own rule, a cell is partly crystallised if its cations' strongest Bragg peak is over half a perfect crystal's. Glassy ones have 0.15 to 0.4 of it, and some lie between.", "The hybrid's gaps of these glasses can miss those of real films by about 2 eV either way. Silica's is 9.9 eV against a measured 8.9 (Afanas'ev and Stesmans, 2000), and MgO's barriers on GaN are 2.3 eV for holes and 0.1 for electrons, against a measured 1.2 and 2.8 (Supardan and colleagues, 2019)."], "quench_ps": 13.8, "partly_crystallised": false, "strongest_bragg_peak_of_the_cations": 0.33, "barriers_ev": {"electrons": 1.669, "holes": 1.088}, "r2scan_gap_at_one_k_point_ev": 1.891, "largest_force_left_ev_angstrom": 0.087, "structure_from_learned_potential": {"lattice_angstrom": [[9.567, 5.524, 0.0], [-9.567, 5.524, 0.0], [0.0, 0.0, 47.476]], "sites_fractional": [["Ga", 0.0004, 0.4981, 0.5903], ["Ga", 0.165, 0.8304, 0.5915], ["Ga", 0.0004, 0.9998, 0.5905], ["Ga", 0.1689, 0.3331, 0.5913], ["Ga", 0.3329, 0.6686, 0.5922], ["Ga", 0.3346, 0.1652, 0.592], ["Ga", 0.4988, 0.4988, 0.5911], ["Ga", 0.6652, 0.8307, 0.5914], ["Ga", 0.5034, 0.0, 0.5929], ["Ga", 0.6682, 0.3327, 0.5917], ["Ga", 0.8315, 0.6657, 0.5906], ["Ga", 0.8332, 0.1652, 0.5907], ["N", 0.1661, 0.6652, 0.5773], ["N", 0.3341, 0.9981, 0.5788], ["N", 0.1691, 0.1667, 0.5776], ["N", 0.3335, 0.5004, 0.5778], ["N", 0.5008, 0.8337, 0.5781], ["N", 0.5004, 0.3323, 0.5781], ["N", 0.665, 0.6644, 0.5774], ["N", 0.8323, 0.9986, 0.5775], ["N", 0.6679, 0.1667, 0.5776], ["N", 0.8331, 0.499, 0.5775], ["N", 0.999, 0.8326, 0.5776], ["N", 0.001, 0.3312, 0.5777], ["Ga", 0.167, 0.6666, 0.5364], ["Ga", 0.3338, 0.9998, 0.5371], ["Ga", 0.1674, 0.167, 0.5365], ["Ga", 0.3334, 0.5004, 0.5366], ["Ga", 0.5001, 0.8336, 0.5369], ["Ga", 0.5001, 0.3332, 0.5367], ["Ga", 0.6663, 0.6664, 0.5363], ["Ga", 0.833, 0.9997, 0.5364], ["Ga", 0.6665, 0.1665, 0.5366], ["Ga", 0.8331, 0.4996, 0.5364], ["Ga", 0.0001, 0.8332, 0.5364], ["Ga", 0.0002, 0.3329, 0.5364], ["N", 0.0, 0.5, 0.5228], ["N", 0.1667, 0.8333, 0.5228], ["N", 0.0, 0.0, 0.5228], ["N", 0.1667, 0.3333, 0.5228], ["N", 0.3333, 0.6667, 0.5228], ["N", 0.3333, 0.1667, 0.5228], ["N", 0.5, 0.5, 0.5228], ["N", 0.6667, 0.8333, 0.5228], ["N", 0.5, 0.0, 0.5228], ["N", 0.6667, 0.3333, 0.5228], ["N", 0.8333, 0.6667, 0.5228], ["N", 0.8333, 0.1667, 0.5228], ["Ga", 0.0, 0.5, 0.4816], ["Ga", 0.1667, 0.8333, 0.4816], ["Ga", 0.0, 0.0, 0.4816], ["Ga", 0.1667, 0.3333, 0.4816], ["Ga", 0.3333, 0.6667, 0.4816], ["Ga", 0.3333, 0.1667, 0.4816], ["Ga", 0.5, 0.5, 0.4816], ["Ga", 0.6667, 0.8333, 0.4816], ["Ga", 0.5, 0.0, 0.4816], ["Ga", 0.6667, 0.3333, 0.4816], ["Ga", 0.8333, 0.6667, 0.4816], ["Ga", 0.8333, 0.1667, 0.4816], ["N", 0.1667, 0.6667, 0.4681], ["N", 0.3333, 1.0, 0.4681], ["N", 0.1667, 0.1667, 0.4681], ["N", 0.3333, 0.5, 0.4681], ["N", 0.5, 0.8333, 0.4681], ["N", 0.5, 0.3333, 0.4681], ["N", 0.6667, 0.6667, 0.4681], ["N", 0.8333, 1.0, 0.4681], ["N", 0.6667, 0.1667, 0.4681], ["N", 0.8333, 0.5, 0.4681], ["N", 0.0, 0.8333, 0.4681], ["N", 1.0, 0.3333, 0.4681], ["Ga", 0.1667, 0.6667, 0.4269], ["Ga", 0.3333, 1.0, 0.4269], ["Ga", 0.1667, 0.1667, 0.4269], ["Ga", 0.3333, 0.5, 0.4269], ["Ga", 0.5, 0.8333, 0.4269], ["Ga", 0.5, 0.3333, 0.4269], ["Ga", 0.6667, 0.6667, 0.4269], ["Ga", 0.8333, 1.0, 0.4269], ["Ga", 0.6667, 0.1667, 0.4269], ["Ga", 0.8333, 0.5, 0.4269], ["Ga", 0.0, 0.8333, 0.4269], ["Ga", 1.0, 0.3333, 0.4269], ["N", 0.0, 0.5, 0.4134], ["N", 0.1667, 0.8333, 0.4134], ["N", 0.0, 0.0, 0.4134], ["N", 0.1667, 0.3333, 0.4134], ["N", 0.3333, 0.6667, 0.4134], ["N", 0.3333, 0.1667, 0.4134], ["N", 0.5, 0.5, 0.4134], ["N", 0.6667, 0.8333, 0.4134], ["N", 0.5, 0.0, 0.4134], ["N", 0.6667, 0.3333, 0.4134], ["N", 0.8333, 0.6667, 0.4134], ["N", 0.8333, 0.1667, 0.4134], ["Ga", 0.0, 0.5, 0.3722], ["Ga", 0.1667, 0.8333, 0.3722], ["Ga", 0.0, 0.0, 0.3722], ["Ga", 0.1667, 0.3333, 0.3722], ["Ga", 0.3333, 0.6667, 0.3722], ["Ga", 0.3333, 0.1667, 0.3722], ["Ga", 0.5, 0.5, 0.3722], ["Ga", 0.6667, 0.8333, 0.3722], ["Ga", 0.5, 0.0, 0.3722], ["Ga", 0.6667, 0.3333, 0.3722], ["Ga", 0.8333, 0.6667, 0.3722], ["Ga", 0.8333, 0.1667, 0.3722], ["N", 0.1667, 0.6667, 0.3587], ["N", 0.3333, 1.0, 0.3587], ["N", 0.1667, 0.1667, 0.3587], ["N", 0.3333, 0.5, 0.3587], ["N", 0.5, 0.8333, 0.3587], ["N", 0.5, 0.3333, 0.3587], ["N", 0.6667, 0.6667, 0.3587], ["N", 0.8333, 1.0, 0.3587], ["N", 0.6667, 0.1667, 0.3587], ["N", 0.8333, 0.5, 0.3587], ["N", 0.0, 0.8333, 0.3587], ["N", 1.0, 0.3333, 0.3587], ["H", 0.3333, 1.0, 0.3372], ["H", 0.1667, 0.1667, 0.3372], ["H", 0.3333, 0.5, 0.3372], ["H", 0.5, 0.8333, 0.3372], ["H", 0.6667, 0.6667, 0.3372], ["H", 0.6667, 0.1667, 0.3372], ["H", 0.8333, 0.5, 0.3372], ["H", 0.0, 0.8333, 0.3372], ["H", 1.0, 0.3333, 0.3372], ["Ga", 0.0008, 0.4981, 0.0075], ["Ga", 0.1613, 0.8315, 1.0], ["Ga", 0.0027, 0.9985, 0.9978], ["Ga", 0.1809, 0.3343, 0.9993], ["Ga", 0.3343, 0.6758, 0.9985], ["Ga", 0.3334, 0.1606, 0.9963], ["Ga", 0.4992, 0.5002, 0.9978], ["Ga", 0.6703, 0.8344, 0.0075], ["Ga", 0.5068, 0.0044, 0.0009], ["Ga", 0.6673, 0.3359, 0.9989], ["Ga", 0.8384, 0.667, 0.0017], ["Ga", 0.8371, 0.1703, 0.0], ["N", 0.1656, 0.6674, 0.0141], ["N", 0.3342, 0.9958, 0.0129], ["N", 0.1686, 0.1617, 0.0131], ["N", 0.339, 0.5102, 0.0126], ["N", 0.504, 0.8363, 0.0143], ["N", 0.4986, 0.3329, 0.0121], ["N", 0.6679, 0.6651, 0.0135], ["N", 0.8375, 0.0034, 0.0133], ["N", 0.6717, 0.1723, 0.0139], ["N", 0.8334, 0.4974, 0.0149], ["N", 0.9996, 0.8348, 0.0146], ["N", 0.009, 0.3337, 0.0131], ["Ga", 0.1684, 0.6688, 0.0555], ["Ga", 0.3332, 0.0005, 0.054], ["Ga", 0.1675, 0.1653, 0.0539], ["Ga", 0.3345, 0.5016, 0.0539], ["Ga", 0.4988, 0.8337, 0.0556], ["Ga", 0.4987, 0.3323, 0.0535], ["Ga", 0.666, 0.6641, 0.0553], ["Ga", 0.8364, 0.0022, 0.0552], ["Ga", 0.6672, 0.1678, 0.0547], ["Ga", 0.8315, 0.499, 0.0559], ["Ga", 0.0006, 0.8345, 0.0549], ["Ga", 0.0018, 0.3318, 0.0552], ["N", 0.0, 0.5, 0.0682], ["N", 0.1667, 0.8333, 0.0682], ["N", 0.0, 0.0, 0.0682], ["N", 0.1667, 0.3333, 0.0682], ["N", 0.3333, 0.6667, 0.0682], ["N", 0.3333, 0.1667, 0.0682], ["N", 0.5, 0.5, 0.0682], ["N", 0.6667, 0.8333, 0.0682], ["N", 0.5, 0.0, 0.0682], ["N", 0.6667, 0.3333, 0.0682], ["N", 0.8333, 0.6667, 0.0682], ["N", 0.8333, 0.1667, 0.0682], ["Ga", 0.0, 0.5, 0.1094], ["Ga", 0.1667, 0.8333, 0.1094], ["Ga", 0.0, 0.0, 0.1094], ["Ga", 0.1667, 0.3333, 0.1094], ["Ga", 0.3333, 0.6667, 0.1094], ["Ga", 0.3333, 0.1667, 0.1094], ["Ga", 0.5, 0.5, 0.1094], ["Ga", 0.6667, 0.8333, 0.1094], ["Ga", 0.5, 0.0, 0.1094], ["Ga", 0.6667, 0.3333, 0.1094], ["Ga", 0.8333, 0.6667, 0.1094], ["Ga", 0.8333, 0.1667, 0.1094], ["N", 0.1667, 0.6667, 0.1229], ["N", 0.3333, 1.0, 0.1229], ["N", 0.1667, 0.1667, 0.1229], ["N", 0.3333, 0.5, 0.1229], ["N", 0.5, 0.8333, 0.1229], ["N", 0.5, 0.3333, 0.1229], ["N", 0.6667, 0.6667, 0.1229], ["N", 0.8333, 1.0, 0.1229], ["N", 0.6667, 0.1667, 0.1229], ["N", 0.8333, 0.5, 0.1229], ["N", 0.0, 0.8333, 0.1229], ["N", 1.0, 0.3333, 0.1229], ["Ga", 0.1667, 0.6667, 0.1641], ["Ga", 0.3333, 1.0, 0.1641], ["Ga", 0.1667, 0.1667, 0.1641], ["Ga", 0.3333, 0.5, 0.1641], ["Ga", 0.5, 0.8333, 0.1641], ["Ga", 0.5, 0.3333, 0.1641], ["Ga", 0.6667, 0.6667, 0.1641], ["Ga", 0.8333, 1.0, 0.1641], ["Ga", 0.6667, 0.1667, 0.1641], ["Ga", 0.8333, 0.5, 0.1641], ["Ga", 0.0, 0.8333, 0.1641], ["Ga", 1.0, 0.3333, 0.1641], ["N", 0.0, 0.5, 0.1776], ["N", 0.1667, 0.8333, 0.1776], ["N", 0.0, 0.0, 0.1776], ["N", 0.1667, 0.3333, 0.1776], ["N", 0.3333, 0.6667, 0.1776], ["N", 0.3333, 0.1667, 0.1776], ["N", 0.5, 0.5, 0.1776], ["N", 0.6667, 0.8333, 0.1776], ["N", 0.5, 0.0, 0.1776], ["N", 0.6667, 0.3333, 0.1776], ["N", 0.8333, 0.6667, 0.1776], ["N", 0.8333, 0.1667, 0.1776], ["Ga", 0.0, 0.5, 0.2188], ["Ga", 0.1667, 0.8333, 0.2188], ["Ga", 0.0, 0.0, 0.2188], ["Ga", 0.1667, 0.3333, 0.2188], ["Ga", 0.3333, 0.6667, 0.2188], ["Ga", 0.3333, 0.1667, 0.2188], ["Ga", 0.5, 0.5, 0.2188], ["Ga", 0.6667, 0.8333, 0.2188], ["Ga", 0.5, 0.0, 0.2188], ["Ga", 0.6667, 0.3333, 0.2188], ["Ga", 0.8333, 0.6667, 0.2188], ["Ga", 0.8333, 0.1667, 0.2188], ["N", 0.1667, 0.6667, 0.2323], ["N", 0.3333, 1.0, 0.2323], ["N", 0.1667, 0.1667, 0.2323], ["N", 0.3333, 0.5, 0.2323], ["N", 0.5, 0.8333, 0.2323], ["N", 0.5, 0.3333, 0.2323], ["N", 0.6667, 0.6667, 0.2323], ["N", 0.8333, 1.0, 0.2323], ["N", 0.6667, 0.1667, 0.2323], ["N", 0.8333, 0.5, 0.2323], ["N", 0.0, 0.8333, 0.2323], ["N", 1.0, 0.3333, 0.2323], ["H", 0.3333, 1.0, 0.2538], ["H", 0.1667, 0.1667, 0.2538], ["H", 0.3333, 0.5, 0.2538], ["H", 0.5, 0.8333, 0.2538], ["H", 0.6667, 0.6667, 0.2538], ["H", 0.6667, 0.1667, 0.2538], ["H", 0.8333, 0.5, 0.2538], ["H", 0.0, 0.8333, 0.2538], ["H", 1.0, 0.3333, 0.2538], ["Sc", 0.5082, 0.33, 0.6532], ["Sc", 0.1112, 0.3754, 0.7653], ["O", 0.2836, 0.4717, 0.7351], ["O", 0.5072, 0.6492, 0.6805], ["Sc", 0.67, 0.1672, 0.6537], ["Sc", 0.6444, 0.4936, 0.7658], ["O", 0.2987, 0.8061, 0.772], ["O", 0.5413, 0.3948, 0.9098], ["O", 0.1484, 0.9972, 0.6778], ["O", 0.8081, 0.8273, 0.6802], ["Sc", 0.3606, 0.3018, 0.934], ["O", 0.4913, 0.424, 0.7948], ["O", 0.8477, 0.6523, 0.9641], ["O", 0.485, 0.8237, 0.7269], ["O", 0.7478, 0.4191, 0.7366], ["Sr", 0.0309, 0.2019, 0.9339], ["Sr", 0.3292, 0.9432, 0.6625], ["O", 0.1288, 0.337, 0.8385], ["O", 0.6869, 0.3531, 0.9601], ["Sc", 0.1668, 0.1518, 0.6532], ["O", 0.6924, 0.1379, 0.9034], ["O", 0.7965, 0.1206, 0.841], ["O", 0.1718, 0.3378, 0.631], ["O", 0.8502, 0.311, 0.6844], ["Sc", 0.5172, 0.2675, 0.8104], ["Sc", 0.0051, 0.3409, 0.6521], ["O", 0.2753, 0.5469, 0.7913], ["Sc", 0.7929, 0.2964, 0.767], ["Sc", 0.4445, 0.3401, 0.8717], ["Sc", 0.2769, 0.7178, 0.8103], ["Sc", 0.8468, 0.143, 0.7104], ["O", 0.8077, 0.9486, 0.7326], ["O", 0.0621, 0.8318, 0.8982], ["Sc", 0.8815, 0.838, 0.8146], ["O", 0.0239, 0.0126, 0.8405], ["Sc", 0.9722, 0.8153, 0.939], ["O", 0.4095, 0.0497, 0.7368], ["Sc", 0.1687, 0.3345, 0.704], ["O", 0.777, 0.6947, 0.7834], ["O", 0.985, 0.4199, 0.7418], ["O", 0.3408, 0.8854, 0.9053], ["O", 0.6883, 0.825, 0.6299], ["O", 0.7192, 0.787, 0.8436], ["Sc", 0.8458, 0.1415, 0.8816], ["Sc", 0.8344, 0.9898, 0.6507], ["O", 0.5166, 0.5094, 0.959], ["O", 0.582, 0.2936, 0.851], ["O", 0.5539, 0.8173, 0.7811], ["O", 0.239, 0.9505, 0.8539], ["Sc", 0.1944, 0.4356, 0.8757], ["O", 0.2918, 0.644, 0.8784], ["O", 0.9296, 0.0179, 0.8952], ["O", 0.0039, 0.0209, 0.6291], ["O", 0.1389, 0.2177, 0.788], ["O", 0.8454, 0.1905, 0.962], ["Sc", 0.1223, 0.0152, 0.8795], ["Sc", 0.4919, 0.7073, 0.8584], ["O", 0.5229, 0.0148, 0.6313], ["Sc", 0.9072, 0.4767, 0.7104], ["O", 0.4924, 0.355, 0.7364], ["O", 0.4633, 0.8465, 0.8346], ["O", 0.3345, 0.1721, 0.6316], ["Sc", 0.3358, 0.5273, 0.6523], ["Sc", 0.1917, 0.7727, 0.8754], ["Sc", 0.6819, 0.5209, 0.9383], ["O", 0.9862, 0.6715, 0.6905], ["O", 0.0336, 0.2087, 0.7359], ["Sc", 0.6317, 0.8274, 0.7015], ["O", 0.7036, 0.0132, 0.6813], ["Sc", 0.7104, 0.8069, 0.7631], ["O", 0.5251, 0.1842, 0.6791], ["Sc", 0.9878, 0.6509, 0.6471], ["Sc", 0.3152, 0.3939, 0.815], ["O", 0.0055, 0.1734, 0.6783], ["Sc", 0.3974, 0.6597, 0.7537], ["Sc", 0.2077, 0.0449, 0.8198], ["O", 0.8361, 0.1663, 0.6309], ["O", 0.7857, 0.697, 0.9149], ["Sc", 0.5591, 0.2339, 0.7199], ["O", 0.1597, 0.4709, 0.6789], ["O", 0.3449, 0.1395, 0.9582], ["O", 0.9793, 0.977, 0.9597], ["O", 0.5287, 0.0222, 0.9623], ["O", 0.3614, 0.081, 0.7933], ["O", 0.7171, 0.3882, 0.793], ["O", 0.4988, 0.4985, 0.631], ["Sc", 0.6848, 0.184, 0.9429], ["O", 0.9444, 0.3069, 0.7937], ["O", 0.8454, 0.9762, 0.793], ["Sc", 0.487, 0.485, 0.7084], ["O", 0.5799, 0.6405, 0.74], ["O", 0.2928, 0.171, 0.8959], ["O", 0.2765, 0.3963, 0.9085], ["O", 0.6264, 0.4867, 0.6809], ["O", 0.9888, 0.4878, 0.6297], ["O", 0.636, 0.1007, 0.79], ["Sc", 0.7786, 0.8173, 0.8855], ["Sc", 0.012, 0.0462, 0.7595], ["O", 0.3371, 0.7358, 0.9627], ["O", 0.3321, 0.2392, 0.8345], ["Sr", 0.8874, 0.4157, 0.8332], ["O", 0.827, 0.6544, 0.63], ["O", 0.0704, 0.9224, 0.7903], ["O", 0.6934, 0.1499, 0.7349], ["O", 0.3248, 0.3367, 0.6813], ["O", 0.1455, 0.8085, 0.6299], ["O", 0.9922, 0.3293, 0.8896], ["Sr", 0.4961, 0.0574, 0.871], ["Sc", 0.5235, 0.9779, 0.7554], ["O", 0.2243, 0.3276, 0.963], ["Sc", 0.3328, 0.9138, 0.9449], ["Sc", 0.2393, 0.9493, 0.7618], ["Sc", 0.6548, 0.9663, 0.8128], ["O", 0.3327, 0.6674, 0.6303], ["O", 0.4105, 0.4984, 0.8531], ["Sr", 0.4113, 0.6382, 0.927], ["Sc", 0.9942, 0.8618, 0.6987], ["Sc", 0.9866, 0.1729, 0.8185], ["O", 0.6573, 0.3192, 0.6307], ["Sc", 0.6735, 0.6573, 0.6536], ["O", 0.1152, 0.6572, 0.8361], ["O", 0.1408, 0.8306, 0.9615], ["O", 0.5924, 0.7863, 0.8934], ["O", 0.0819, 0.9455, 0.7361]]}, "structure_after_r2scan": {"lattice_angstrom": [[9.567, 5.524, 0.0], [-9.567, 5.524, 0.0], [0.0, 0.0, 47.476]], "sites_fractional": [["Ga", 0.9996, 0.4987, 0.5901], ["Ga", 0.1642, 0.8304, 0.5913], ["Ga", 0.9995, 0.0006, 0.5903], ["Ga", 0.1677, 0.3332, 0.5911], ["Ga", 0.3321, 0.6686, 0.5916], ["Ga", 0.3332, 0.1656, 0.5919], ["Ga", 0.4977, 0.4988, 0.5908], ["Ga", 0.6647, 0.8309, 0.5909], ["Ga", 0.5016, 0.9999, 0.5927], ["Ga", 0.6671, 0.3328, 0.5916], ["Ga", 0.8308, 0.6657, 0.5904], ["Ga", 0.8319, 0.1654, 0.5906], ["N", 0.1651, 0.6654, 0.5771], ["N", 0.3328, 0.9985, 0.5787], ["N", 0.1683, 0.1672, 0.5775], ["N", 0.3326, 0.5003, 0.5776], ["N", 0.5002, 0.8341, 0.5779], ["N", 0.4996, 0.3323, 0.578], ["N", 0.6644, 0.6643, 0.5772], ["N", 0.8316, 0.9993, 0.5773], ["N", 0.6667, 0.1668, 0.5776], ["N", 0.8323, 0.4991, 0.5774], ["N", 0.9983, 0.8331, 0.5776], ["N", 0.9999, 0.3316, 0.5777], ["Ga", 0.1668, 0.6667, 0.5364], ["Ga", 0.3336, 0.9999, 0.5371], ["Ga", 0.1674, 0.1671, 0.5365], ["Ga", 0.3333, 0.5003, 0.5366], ["Ga", 0.5, 0.8337, 0.5368], ["Ga", 0.5, 0.3332, 0.5368], ["Ga", 0.6663, 0.6664, 0.5363], ["Ga", 0.8329, 0.9999, 0.5364], ["Ga", 0.6664, 0.1665, 0.5366], ["Ga", 0.8329, 0.4996, 0.5364], ["Ga", 1.0, 0.8333, 0.5365], ["Ga", 0.0001, 0.333, 0.5364], ["N", 0.0, 0.5, 0.5228], ["N", 0.1667, 0.8333, 0.5228], ["N", 0.0, 0.0, 0.5228], ["N", 0.1667, 0.3333, 0.5228], ["N", 0.3333, 0.6667, 0.5228], ["N", 0.3333, 0.1667, 0.5228], ["N", 0.5, 0.5, 0.5228], ["N", 0.6667, 0.8333, 0.5228], ["N", 0.5, 0.0, 0.5228], ["N", 0.6667, 0.3333, 0.5228], ["N", 0.8333, 0.6667, 0.5228], ["N", 0.8333, 0.1667, 0.5228], ["Ga", 0.0, 0.5, 0.4816], ["Ga", 0.1667, 0.8333, 0.4816], ["Ga", 0.0, 0.0, 0.4816], ["Ga", 0.1667, 0.3333, 0.4816], ["Ga", 0.3333, 0.6667, 0.4816], ["Ga", 0.3333, 0.1667, 0.4816], ["Ga", 0.5, 0.5, 0.4816], ["Ga", 0.6667, 0.8333, 0.4816], ["Ga", 0.5, 0.0, 0.4816], ["Ga", 0.6667, 0.3333, 0.4816], ["Ga", 0.8333, 0.6667, 0.4816], ["Ga", 0.8333, 0.1667, 0.4816], ["N", 0.1667, 0.6667, 0.4681], ["N", 0.3333, 1.0, 0.4681], ["N", 0.1667, 0.1667, 0.4681], ["N", 0.3333, 0.5, 0.4681], ["N", 0.5, 0.8333, 0.4681], ["N", 0.5, 0.3333, 0.4681], ["N", 0.6667, 0.6667, 0.4681], ["N", 0.8333, 1.0, 0.4681], ["N", 0.6667, 0.1667, 0.4681], ["N", 0.8333, 0.5, 0.4681], ["N", 0.0, 0.8333, 0.4681], ["N", 1.0, 0.3333, 0.4681], ["Ga", 0.1667, 0.6667, 0.4269], ["Ga", 0.3333, 1.0, 0.4269], ["Ga", 0.1667, 0.1667, 0.4269], ["Ga", 0.3333, 0.5, 0.4269], ["Ga", 0.5, 0.8333, 0.4269], ["Ga", 0.5, 0.3333, 0.4269], ["Ga", 0.6667, 0.6667, 0.4269], ["Ga", 0.8333, 1.0, 0.4269], ["Ga", 0.6667, 0.1667, 0.4269], ["Ga", 0.8333, 0.5, 0.4269], ["Ga", 0.0, 0.8333, 0.4269], ["Ga", 1.0, 0.3333, 0.4269], ["N", 0.0, 0.5, 0.4134], ["N", 0.1667, 0.8333, 0.4134], ["N", 0.0, 0.0, 0.4134], ["N", 0.1667, 0.3333, 0.4134], ["N", 0.3333, 0.6667, 0.4134], ["N", 0.3333, 0.1667, 0.4134], ["N", 0.5, 0.5, 0.4134], ["N", 0.6667, 0.8333, 0.4134], ["N", 0.5, 0.0, 0.4134], ["N", 0.6667, 0.3333, 0.4134], ["N", 0.8333, 0.6667, 0.4134], ["N", 0.8333, 0.1667, 0.4134], ["Ga", 0.0, 0.5, 0.3722], ["Ga", 0.1667, 0.8333, 0.3722], ["Ga", 0.0, 0.0, 0.3722], ["Ga", 0.1667, 0.3333, 0.3722], ["Ga", 0.3333, 0.6667, 0.3722], ["Ga", 0.3333, 0.1667, 0.3722], ["Ga", 0.5, 0.5, 0.3722], ["Ga", 0.6667, 0.8333, 0.3722], ["Ga", 0.5, 0.0, 0.3722], ["Ga", 0.6667, 0.3333, 0.3722], ["Ga", 0.8333, 0.6667, 0.3722], ["Ga", 0.8333, 0.1667, 0.3722], ["N", 0.1667, 0.6667, 0.3587], ["N", 0.3333, 1.0, 0.3587], ["N", 0.1667, 0.1667, 0.3587], ["N", 0.3333, 0.5, 0.3587], ["N", 0.5, 0.8333, 0.3587], ["N", 0.5, 0.3333, 0.3587], ["N", 0.6667, 0.6667, 0.3587], ["N", 0.8333, 1.0, 0.3587], ["N", 0.6667, 0.1667, 0.3587], ["N", 0.8333, 0.5, 0.3587], ["N", 0.0, 0.8333, 0.3587], ["N", 1.0, 0.3333, 0.3587], ["H", 0.3333, 1.0, 0.3372], ["H", 0.1667, 0.1667, 0.3372], ["H", 0.3333, 0.5, 0.3372], ["H", 0.5, 0.8333, 0.3372], ["H", 0.6667, 0.6667, 0.3372], ["H", 0.6667, 0.1667, 0.3372], ["H", 0.8333, 0.5, 0.3372], ["H", 0.0, 0.8333, 0.3372], ["H", 1.0, 0.3333, 0.3372], ["Ga", 0.0004, 0.499, 0.0071], ["Ga", 0.1598, 0.8318, 0.9995], ["Ga", 0.0015, 0.9991, 0.9975], ["Ga", 0.1794, 0.3338, 0.9993], ["Ga", 0.3332, 0.6763, 0.9981], ["Ga", 0.3328, 0.1619, 0.9957], ["Ga", 0.4977, 0.5007, 0.9972], ["Ga", 0.6695, 0.8352, 0.0071], ["Ga", 0.5061, 0.0047, 0.0003], ["Ga", 0.6666, 0.337, 0.9984], ["Ga", 0.8372, 0.6675, 0.0012], ["Ga", 0.836, 0.1711, 0.9996], ["N", 0.165, 0.6683, 0.014], ["N", 0.3337, 0.9966, 0.0125], ["N", 0.1681, 0.1614, 0.0131], ["N", 0.338, 0.5103, 0.0124], ["N", 0.5034, 0.837, 0.0141], ["N", 0.4981, 0.334, 0.0118], ["N", 0.6667, 0.6655, 0.0132], ["N", 0.8367, 0.0042, 0.0132], ["N", 0.6708, 0.173, 0.0136], ["N", 0.8328, 0.4982, 0.0145], ["N", 0.9985, 0.8353, 0.0144], ["N", 0.0079, 0.3343, 0.0131], ["Ga", 0.1682, 0.669, 0.0552], ["Ga", 0.3331, 0.0006, 0.0536], ["Ga", 0.1675, 0.165, 0.0537], ["Ga", 0.3345, 0.5017, 0.0536], ["Ga", 0.4987, 0.8339, 0.0553], ["Ga", 0.4985, 0.3324, 0.0532], ["Ga", 0.6658, 0.6641, 0.055], ["Ga", 0.8363, 0.0023, 0.0549], ["Ga", 0.667, 0.168, 0.0544], ["Ga", 0.8313, 0.499, 0.0556], ["Ga", 0.0005, 0.8346, 0.0547], ["Ga", 0.0018, 0.3319, 0.055], ["N", 0.0, 0.5, 0.0682], ["N", 0.1667, 0.8333, 0.0682], ["N", 0.0, 0.0, 0.0682], ["N", 0.1667, 0.3333, 0.0682], ["N", 0.3333, 0.6667, 0.0682], ["N", 0.3333, 0.1667, 0.0682], ["N", 0.5, 0.5, 0.0682], ["N", 0.6667, 0.8333, 0.0682], ["N", 0.5, 0.0, 0.0682], ["N", 0.6667, 0.3333, 0.0682], ["N", 0.8333, 0.6667, 0.0682], ["N", 0.8333, 0.1667, 0.0682], ["Ga", 0.0, 0.5, 0.1094], ["Ga", 0.1667, 0.8333, 0.1094], ["Ga", 0.0, 0.0, 0.1094], ["Ga", 0.1667, 0.3333, 0.1094], ["Ga", 0.3333, 0.6667, 0.1094], ["Ga", 0.3333, 0.1667, 0.1094], ["Ga", 0.5, 0.5, 0.1094], ["Ga", 0.6667, 0.8333, 0.1094], ["Ga", 0.5, 0.0, 0.1094], ["Ga", 0.6667, 0.3333, 0.1094], ["Ga", 0.8333, 0.6667, 0.1094], ["Ga", 0.8333, 0.1667, 0.1094], ["N", 0.1667, 0.6667, 0.1229], ["N", 0.3333, 1.0, 0.1229], ["N", 0.1667, 0.1667, 0.1229], ["N", 0.3333, 0.5, 0.1229], ["N", 0.5, 0.8333, 0.1229], ["N", 0.5, 0.3333, 0.1229], ["N", 0.6667, 0.6667, 0.1229], ["N", 0.8333, 1.0, 0.1229], ["N", 0.6667, 0.1667, 0.1229], ["N", 0.8333, 0.5, 0.1229], ["N", 0.0, 0.8333, 0.1229], ["N", 1.0, 0.3333, 0.1229], ["Ga", 0.1667, 0.6667, 0.1641], ["Ga", 0.3333, 1.0, 0.1641], ["Ga", 0.1667, 0.1667, 0.1641], ["Ga", 0.3333, 0.5, 0.1641], ["Ga", 0.5, 0.8333, 0.1641], ["Ga", 0.5, 0.3333, 0.1641], ["Ga", 0.6667, 0.6667, 0.1641], ["Ga", 0.8333, 1.0, 0.1641], ["Ga", 0.6667, 0.1667, 0.1641], ["Ga", 0.8333, 0.5, 0.1641], ["Ga", 0.0, 0.8333, 0.1641], ["Ga", 1.0, 0.3333, 0.1641], ["N", 0.0, 0.5, 0.1776], ["N", 0.1667, 0.8333, 0.1776], ["N", 0.0, 0.0, 0.1776], ["N", 0.1667, 0.3333, 0.1776], ["N", 0.3333, 0.6667, 0.1776], ["N", 0.3333, 0.1667, 0.1776], ["N", 0.5, 0.5, 0.1776], ["N", 0.6667, 0.8333, 0.1776], ["N", 0.5, 0.0, 0.1776], ["N", 0.6667, 0.3333, 0.1776], ["N", 0.8333, 0.6667, 0.1776], ["N", 0.8333, 0.1667, 0.1776], ["Ga", 0.0, 0.5, 0.2188], ["Ga", 0.1667, 0.8333, 0.2188], ["Ga", 0.0, 0.0, 0.2188], ["Ga", 0.1667, 0.3333, 0.2188], ["Ga", 0.3333, 0.6667, 0.2188], ["Ga", 0.3333, 0.1667, 0.2188], ["Ga", 0.5, 0.5, 0.2188], ["Ga", 0.6667, 0.8333, 0.2188], ["Ga", 0.5, 0.0, 0.2188], ["Ga", 0.6667, 0.3333, 0.2188], ["Ga", 0.8333, 0.6667, 0.2188], ["Ga", 0.8333, 0.1667, 0.2188], ["N", 0.1667, 0.6667, 0.2323], ["N", 0.3333, 1.0, 0.2323], ["N", 0.1667, 0.1667, 0.2323], ["N", 0.3333, 0.5, 0.2323], ["N", 0.5, 0.8333, 0.2323], ["N", 0.5, 0.3333, 0.2323], ["N", 0.6667, 0.6667, 0.2323], ["N", 0.8333, 1.0, 0.2323], ["N", 0.6667, 0.1667, 0.2323], ["N", 0.8333, 0.5, 0.2323], ["N", 0.0, 0.8333, 0.2323], ["N", 1.0, 0.3333, 0.2323], ["H", 0.3333, 1.0, 0.2538], ["H", 0.1667, 0.1667, 0.2538], ["H", 0.3333, 0.5, 0.2538], ["H", 0.5, 0.8333, 0.2538], ["H", 0.6667, 0.6667, 0.2538], ["H", 0.6667, 0.1667, 0.2538], ["H", 0.8333, 0.5, 0.2538], ["H", 0.0, 0.8333, 0.2538], ["H", 1.0, 0.3333, 0.2538], ["Sc", 0.5053, 0.3296, 0.653], ["Sc", 0.1114, 0.378, 0.7656], ["O", 0.2825, 0.4762, 0.7344], ["O", 0.5036, 0.6501, 0.6793], ["Sc", 0.6649, 0.1648, 0.6536], ["Sc", 0.6443, 0.4898, 0.7664], ["O", 0.2912, 0.7963, 0.7708], ["O", 0.54, 0.3923, 0.9091], ["O", 0.1408, 0.9924, 0.6768], ["O", 0.8039, 0.8266, 0.6795], ["Sc", 0.3594, 0.3073, 0.9335], ["O", 0.4869, 0.4113, 0.7942], ["O", 0.8428, 0.6534, 0.9637], ["O", 0.4771, 0.8294, 0.725], ["O", 0.7471, 0.4186, 0.7366], ["Sr", 0.0304, 0.2036, 0.9336], ["Sr", 0.3254, 0.9398, 0.6633], ["O", 0.1309, 0.3304, 0.8384], ["O", 0.6852, 0.3541, 0.9597], ["Sc", 0.1634, 0.1524, 0.6533], ["O", 0.6923, 0.1372, 0.9032], ["O", 0.7947, 0.117, 0.8409], ["O", 0.1679, 0.3378, 0.6306], ["O", 0.8496, 0.3127, 0.6847], ["Sc", 0.5152, 0.2546, 0.8098], ["Sc", 0.0009, 0.3407, 0.6519], ["O", 0.2772, 0.5467, 0.7913], ["Sc", 0.7943, 0.2992, 0.767], ["Sc", 0.4441, 0.3302, 0.8708], ["Sc", 0.2727, 0.7133, 0.8102], ["Sc", 0.8429, 0.1418, 0.71], ["O", 0.8093, 0.949, 0.7317], ["O", 0.0581, 0.8298, 0.8979], ["Sc", 0.8794, 0.8354, 0.8137], ["O", 0.0211, 0.0067, 0.84], ["Sc", 0.9676, 0.8151, 0.9386], ["O", 0.4059, 0.0526, 0.7367], ["Sc", 0.1643, 0.3371, 0.7039], ["O", 0.7707, 0.6922, 0.7825], ["O", 0.987, 0.4261, 0.7426], ["O", 0.3376, 0.8772, 0.9057], ["O", 0.6872, 0.8256, 0.6292], ["O", 0.7181, 0.7791, 0.8429], ["Sc", 0.8459, 0.1418, 0.8815], ["Sc", 0.831, 0.9888, 0.6506], ["O", 0.5133, 0.5101, 0.9583], ["O", 0.5788, 0.2781, 0.8505], ["O", 0.5548, 0.8266, 0.7788], ["O", 0.2394, 0.9466, 0.8546], ["Sc", 0.197, 0.4356, 0.8751], ["O", 0.2943, 0.6448, 0.876], ["O", 0.9298, 0.0187, 0.8945], ["O", 0.0016, 0.0245, 0.6286], ["O", 0.1367, 0.2179, 0.7873], ["O", 0.845, 0.1934, 0.9615], ["Sc", 0.1188, 0.0143, 0.8793], ["Sc", 0.4944, 0.7029, 0.8565], ["O", 0.5172, 0.0148, 0.631], ["Sc", 0.9083, 0.4795, 0.7108], ["O", 0.494, 0.3608, 0.736], ["O", 0.4649, 0.8413, 0.8326], ["O", 0.331, 0.174, 0.6313], ["Sc", 0.332, 0.5264, 0.652], ["Sc", 0.1855, 0.7681, 0.8755], ["Sc", 0.6783, 0.521, 0.9376], ["O", 0.9827, 0.6725, 0.6905], ["O", 0.0291, 0.2118, 0.7358], ["Sc", 0.626, 0.8239, 0.7016], ["O", 0.7009, 0.0132, 0.6809], ["Sc", 0.7088, 0.8079, 0.7622], ["O", 0.5214, 0.1837, 0.679], ["Sc", 0.9857, 0.6513, 0.6473], ["Sc", 0.315, 0.3876, 0.8146], ["O", 0.0024, 0.174, 0.6779], ["Sc", 0.3913, 0.6672, 0.7526], ["Sc", 0.2052, 0.0354, 0.8201], ["O", 0.8321, 0.1661, 0.6306], ["O", 0.7812, 0.6968, 0.9141], ["Sc", 0.5573, 0.2362, 0.7196], ["O", 0.1556, 0.4723, 0.6784], ["O", 0.3446, 0.1405, 0.9576], ["O", 0.9761, 0.978, 0.9594], ["O", 0.5281, 0.022, 0.9618], ["O", 0.3562, 0.0685, 0.7932], ["O", 0.7165, 0.388, 0.7931], ["O", 0.496, 0.4978, 0.6305], ["Sc", 0.6831, 0.1851, 0.9425], ["O", 0.9434, 0.306, 0.794], ["O", 0.8431, 0.975, 0.7924], ["Sc", 0.482, 0.4871, 0.7082], ["O", 0.576, 0.6529, 0.7372], ["O", 0.2849, 0.1748, 0.8957], ["O", 0.2767, 0.4054, 0.9094], ["O", 0.6215, 0.4874, 0.6806], ["O", 0.9864, 0.4885, 0.6294], ["O", 0.6323, 0.1064, 0.7899], ["Sc", 0.7777, 0.8186, 0.8846], ["Sc", 0.0105, 0.0483, 0.7589], ["O", 0.3345, 0.7366, 0.9626], ["O", 0.3307, 0.231, 0.8339], ["Sr", 0.8787, 0.4066, 0.8343], ["O", 0.8248, 0.6533, 0.6296], ["O", 0.0667, 0.9184, 0.7898], ["O", 0.6919, 0.1509, 0.7348], ["O", 0.3197, 0.3383, 0.6809], ["O", 0.1438, 0.8073, 0.6297], ["O", 0.9922, 0.331, 0.8881], ["Sr", 0.4976, 0.0392, 0.8706], ["Sc", 0.5223, 0.9822, 0.7545], ["O", 0.2207, 0.3225, 0.9632], ["Sc", 0.3296, 0.9149, 0.945], ["Sc", 0.2336, 0.9435, 0.7614], ["Sc", 0.6541, 0.9693, 0.8115], ["O", 0.3304, 0.6659, 0.6296], ["O", 0.4108, 0.4914, 0.8527], ["Sr", 0.4107, 0.6516, 0.9249], ["Sc", 0.9882, 0.8614, 0.6988], ["Sc", 0.9863, 0.1704, 0.8184], ["O", 0.6541, 0.3186, 0.6305], ["Sc", 0.6701, 0.657, 0.6532], ["O", 0.1105, 0.6542, 0.8361], ["O", 0.1368, 0.8301, 0.9611], ["O", 0.5941, 0.7971, 0.8909], ["O", 0.0817, 0.9484, 0.7357]]}, "definitions": "The barrier for holes is the channel's valence edge less the insulator's, and that for electrons is the insulator's conduction edge less the channel's. By our own rule, the glass's valence edge passes over one filled level for every 20 anions, which in oxides usually puts it 0.2 to 0.7 eV under the highest, and with nitrogen can put it further. Its conduction edge passes over up to as many empty levels that are spread over fewer than ten atoms.", "run_times": ["r²SCAN and HSE06 on the channel's crystal (4 atoms): 11 s on 16 vCPUs (Intel Xeon).", "melt, quench and vibrations of the glass with PET-MAD, 6 runs (103 atoms): 1,212 to 1,484 s each on 4 vCPUs (Intel Xeon).", "r²SCAN relaxation of the glass in the DFT code, 6 runs (103 atoms): 167 to 566 s each on 16 vCPUs (AMD EPYC, Intel Xeon).", "levels of the glass in the DFT code, once with HSE06 and twice with dielectric-dependent PBE0, 6 runs (103 atoms): 235 to 528 s each on 16 vCPUs (AMD EPYC, Intel Xeon).", "melt and quench of the insulator on the channel with PET-MAD, 10 runs (292 atoms): 839 to 3,001 s each on 16 vCPUs (AMD EPYC, Intel Xeon).", "r²SCAN relaxation of the stack in the DFT code, 10 runs (382 atoms): 381 to 1,283 s each on 16 vCPUs (AMD EPYC, Intel Xeon)."]}